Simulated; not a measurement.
{"formula": "LaFeSn", "space_group": "P4/nmm", "property": "plasma frequency and Fermi velocity", "method": {"name": "r²SCAN", "program": "The DFT code and BoltzTraP2 26.3.1", "known_error": "In our tests on 28 metals, its plasma frequencies missed the measured ones by 13% in the median and were mostly too high, most of all in the magnets Fe and FeSn, at 1.7 and 2.6 times the measured."}, "notes": ["BoltzTraP2 interpolated the bands from 1344 irreducible k-points. The sums over the Fermi surface are at 300 K, without spin–orbit coupling, averaged over magnetic domains. The plasma frequency is Drude's, unscreened. All electrons are taken to have one mean free path λ, which isn't calculated. Correlations that make electrons heavier are left out.", "These are the figures of the magnetic order that is given, and can change much with that order.", "The remaining notes are on the crystal's structure and ground state.", "r²SCAN puts the magnetic metals Cr, Fe and Co too low in energy beside many of their compounds, so one that has been made can seem unstable, most of all where that element is among its competing phases.", "r²SCAN can give a metal moments that are too large, or that the real one lacks, and can choose the wrong order."], "caution": "The crystal's structure or ground state is in some doubt; see the notes after the results.", "structure": {"origin_choice": 2, "cell": {"a": 4.638, "c": 7.113}, "sites": [["La", "2c", 0.25, 0.25, 0.3025], ["Fe", "2a", 0.75, 0.25, 0], ["Sn", "2c", 0.25, 0.25, 0.7928]], "relaxed_in": "r²SCAN", "starting_structure": "a guess, made by putting other elements into a known structure and scaling its cell"}, "values": {"plasma_frequency_eV": 1.86, "rms_fermi_velocity_1e5_m_per_s": 2.53, "resistivity_times_mean_free_path_1e-16_ohm_m2": 37.8, "lowest_plasma_frequency_eV": 1.67, "highest_plasma_frequency_eV": 1.95, "resistivity_times_mean_free_path_along_best_axis_1e-16_ohm_m2": 36.2, "resistivity_times_mean_free_path_along_worst_axis_1e-16_ohm_m2": 41.5}, "ground_state": {"method": "r²SCAN", "program": "dft", "energy_above_hull_meV_per_atom": 232, "magnetic_order": "antiferromagnetic"}, "notes_on_the_results": {"notes": ["The plasma frequency is 1.95 eV in the ab plane and 1.67 along c, with a root mean square of 1.86. On their own k-mesh, these sums have 0.53 states per eV and atom at the Fermi level.", "The resistivity times λ is 36.2 × 10⁻¹⁶ Ω m² in the ab plane and 41.5 along c, with a harmonic mean of 37.8.", "The remaining notes are on the crystal's structure and ground state.", "In its magnetic order, a distortion strains the crystal by up to 1.6% and shifts atoms by up to 0.06 Å, which is averaged out in the structure that is given."]}, "run_times": {"this_property": ["r²SCAN single point with band energies, 9 runs (12 atoms, 288 k-points, spin-polarised): from 42 s (bands at 74 k-points) to 83 s (bands at 448 k-points) on 16 vCPUs (AMD EPYC), summing to 9.5 min.", "BoltzTraP2, band interpolation and Boltzmann transport, 4 runs (12 atoms): from 3 s (14 bands, 74 irreducible k-points) to 13 s (16 bands, 1,344 irreducible k-points) on 4 vCPUs (AMD EPYC), summing to 24 s.", "Together these used 2.6 vCPU-hours."]}}